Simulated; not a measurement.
{"formula": "CuHg2GaS4", "space_group": "I-4", "property": "point defect", "of": {"defect": "S vacancy"}, "method": {"name": "DD-RSH-CAM supercell at one k-point, with the atoms held where r²SCAN left them after a search in PBEsol, and corrected for its size", "program": "VASP 6.6.1, with our DFT code for the band gap and the permittivities, and pydefect 0.10.1 for the correction", "known_error": "Seven anion vacancies' levels were 0.2 eV from measured ones on average."}, "notes": ["Those differ slightly, which adds to the error of any difference between the runs, and can by itself fail a check.", "Charges from +2 to −2 were calculated, in a supercell of 48 atoms whose images lie 10.5 Å apart. There, at one mean-value k-point, away from Γ, VASP relaxed 14 defect structures with PBEsol, and then, with r²SCAN, the best at each charge that the defect held. A relaxation stops, often at its first step in the second functional, once it is predicted to gain under 4 meV more in the first or 8 meV in the second, and that gain is counted. One that runs out of steps may have up to 50 meV left. The size correction (after Kumagai and Oba) uses a static permittivity of 16 to 21 by axis, from our DFT code's perturbation theory with r²SCAN. That functional gives this crystal a direct gap of only 0.18 eV, so the permittivity is a rough one, from a coarse k-mesh that avoids the points of high symmetry.", "VASP then ran DD-RSH-CAM on four of the defect's structures and on the perfect cell, with the atoms held. Those are the states that were stable in r²SCAN or might become so, and the hybrid hasn't tested any other charge. The valence-band top is the perfect cell's highest level, moved by r²SCAN's step from its k-point to the true top, and the gap of 1.3 eV is DD-RSH-CAM's by our DFT code. These values leave out spin–orbit coupling, which narrows the ground state's gap by 0.04 eV. DD-RSH-CAM's share of exact exchange falls from 100% at short range to 9% at long range, which is the inverse of the crystal's electronic permittivity, and is half way between at 0.4 Å. In our tests DD-RSH-CAM gives Cu₂O its measured gap, but makes those of CuCl, CuBr and CuI 0.5 to 0.8 eV too wide.", "Only the nearest neighbours are listed, so longer bonds may be left out.", "The remaining notes are on the crystal's structure and ground state.", "r²SCAN puts Cu's and Ag's filled d levels too high, so such a compound's gap is typically 0.6 to 1.1 eV too narrow, and can close."], "caution": "Some of these results are doubtful; see the notes after them.", "values": {"host_band_gap_eV": 1.27, "stable_charges": null, "transition_levels": [{"charges": "+2/0", "above_valence_band_eV": null, "below_conduction_band_eV": null}]}, "structure": {"cell": {"a": 5.661, "c": 10.972}, "sites": [["Cu", "2a", 0, 0, 0], ["Hg", "2b", 0, 0, 0.5], ["Hg", "2c", 0, 0.5, 0.25], ["Ga", "2d", 0, 0.5, 0.75], ["S", "8g", 0.2075, 0.2506, 0.8758]], "relaxed_in": "r²SCAN", "starting_structure": "a calculated one from the Alexandria database"}, "ground_state": {"method": "r²SCAN", "program": "our DFT code", "energy_above_hull_meV_per_atom": 17, "magnetic_order": "none"}, "notes_on_the_results": {"notes": ["As the Fermi level rises through the gap, the defect's charge seems to go from +2 to 0. (+2/0) isn't settled: at a charge of +1, not every starting structure settled in the search for a distortion that traps its electron. Whatever that state's energy, the charges +2 and 0 cross 0.77 eV above the valence-band top and 0.50 eV below the conduction-band bottom. The charge of 0 may not be stable at all, since the state at a charge of +1 may lie lower. No negative state was found to be stable in the gap (though the crossing (0/−1) lies only 0.42 eV inside the conduction band).", "Counting from the valence-band top, the study from r²SCAN's energies, in HSE06's gap of 1.0 eV, has (+2/0) unsettled at 0.37 eV.", "At a charge of +2, its nearest Cu (at first 2.29 Å away) moves about 0.6 Å outwards, its nearest Ga (at first 2.30 Å away) moves about 0.6 Å outwards, and its 2 nearest Hg (at first 2.57 Å away) move about 0.55 Å outwards. At a charge of 0, one Hg atom nearby moves 1.7 Å towards the site, and then has 1 Ga at 2.73 Å, 1 Cu at 3.15 Å, 2 S at 3.19 to 3.22 Å and 1 Hg at 3.25 Å.", "Not every starting structure settled in the search for a distortion that traps an electron at a charge of +2, so a lower state at a charge of +1 may have been missed."]}, "run_times": {"this_property": ["Our DFT code, r²SCAN DFPT permittivity and Born charges with their ground state (8 atoms, 245 k-points, 14×14×14 k-mesh for the density and further k-points of its own for the field's response): 2.5 min on 16 vCPUs (AMD EPYC).", "Our DFT code, RPA@r²SCAN dielectric matrix at one q-point with its ground state (8 atoms, 4 k-points, 734 empty bands, 150 eV screening cutoff): 12 s on 16 vCPUs (AMD EPYC).", "Our DFT code, DD-RSH-CAM single point (8 atoms, 5×5×5 k-mesh): 1.8 min on 16 vCPUs (AMD EPYC).", "Our DFT code, r²SCAN single point (8 atoms, 4×4×4 k-mesh): 7 s on 4 vCPUs (AMD EPYC).", "Our DFT code, HSE06 single point, 2 runs (8 atoms, 5×5×5 k-mesh): 52 to 75 s each on 16 vCPUs (AMD EPYC).", "Our DFT code, HSE06 single point with band energies (8 atoms, 5×5×5 k-mesh, bands at 3 k-points): 89 s on 16 vCPUs (AMD EPYC).", "Our DFT code, r²SCAN single point with band energies (8 atoms, 5×5×5 k-mesh, bands at 4 k-points): 8 s on 4 vCPUs (AMD EPYC).", "Our DFT code, r²SCAN DFPT permittivity and Born charges with their ground state (8 atoms, 4×4×4 k-mesh): 1.9 min on 16 vCPUs (AMD EPYC).", "Our DFT code, r²SCAN DFPT Γ-point phonons with their ground state (8 atoms, 4×4×4 k-mesh): 7.2 min on 16 vCPUs (AMD EPYC).", "pydefect, finite-size charge corrections, 20 runs: 2 to 4 s each on 4 vCPUs, summing to 49 s.", "Its runs, timed or not, include those on the perfect crystal, and the semilocal search for the defect's structures."]}}